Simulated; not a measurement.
{"formula": "C20H44Li2N4", "space_group": "P-1", "property": "self-trapping of a carrier as a small polaron", "of": {"carrier": "electron"}, "method": {"name": "r²SCAN+rVV10 supercell at one k-point, searched from several distortions in PBEsol, with the carrier's self-interaction avoided by taking its energy from an orbital of the distorted, neutral cell and its forces from a run with a twentieth of it", "program": "VASP 6.6.1, with our DFT code for the permittivities", "known_error": "In 34 cases in oxides and halides, of which only three were free holes, it agreed with measurement on whether a carrier traps itself."}, "notes": ["A starting distortion around a single atom was calculated for C, and for no other element.", "Only a few of the crystal's bonds and sites were distorted, so a trap elsewhere isn't ruled out.", "The remaining notes are on the crystal's structure and ground state.", "The gap in r²SCAN+rVV10 is typically 20 to 30% too narrow, by our tests."], "values": {"trapping_energy_eV": 0.0}, "structure": {"cell": {"a": 7.674, "b": 8.805, "c": 9.04, "alpha": 108.26, "beta": 111.68, "gamma": 91.66}, "sites": [["Li", "2i", 0.0519, 0.3752, 0.0087], ["C", "2i", 0.0004, 0.4388, 0.6948], ["C", "2i", 0.043, 0.2803, 0.5921], ["C", "2i", 0.0923, 0.0109, 0.9886], ["C", "2i", 0.1399, 0.8369, 0.5296], ["C", "2i", 0.1853, 0.5558, 0.8068], ["C", "2i", 0.2572, 0.2382, 0.2498], ["C", "2i", 0.2627, 0.8544, 0.4348], ["C", "2i", 0.2862, 0.6871, 0.3296], ["C", "2i", 0.3513, 0.191, 0.0186], ["C", "2i", 0.4223, 0.709, 0.2486], ["N", "2i", 0.1058, 0.5856, 0.2078], ["N", "2i", 0.1878, 0.1803, 0.0639], ["H", "2i", 0.0647, 0.9706, 0.8536], ["H", "2i", 0.0854, 0.5089, 0.4011], ["H", "2i", 0.1257, 0.3059, 0.5241], ["H", "2i", 0.1324, 0.2267, 0.6822], ["H", "2i", 0.1105, 0.9549, 0.5938], ["H", "2i", 0.1389, 0.2401, 0.2889], ["H", "2i", 0.1625, 0.6755, 0.8745], ["H", "2i", 0.1884, 0.9346, 0.0448], ["H", "2i", 0.1958, 0.9189, 0.3473], ["H", "2i", 0.2186, 0.7887, 0.6291], ["H", "2i", 0.2614, 0.5736, 0.7309], ["H", "2i", 0.2784, 0.5091, 0.9014], ["H", "2i", 0.3062, 0.1407, 0.8811], ["H", "2i", 0.3332, 0.362, 0.3018], ["H", "2i", 0.3532, 0.1608, 0.3032], ["H", "2i", 0.359, 0.6293, 0.425], ["H", "2i", 0.3651, 0.7728, 0.1592], ["H", "2i", 0.4018, 0.9268, 0.5244], ["H", "2i", 0.4165, 0.3176, 0.0637], ["H", "2i", 0.4494, 0.5925, 0.1792], ["H", "2i", 0.4605, 0.1249, 0.077], ["H", "2i", 0.4412, 0.2201, 0.6548]], "relaxed_in": "r²SCAN+rVV10", "starting_structure": "a measured one from the Crystallography Open Database"}, "ground_state": {"method": "r²SCAN+rVV10", "program": "our DFT code", "energy_above_hull_meV_per_atom": 102, "magnetic_order": "none"}, "notes_on_the_results": {"notes": ["The supercell has 140 atoms, and its images lie 9.5 Å apart. In that cell, at one mean-value k-point, away from Γ, VASP relaxed two starting distortions with PBEsol, in which none bound the electron, and then the likeliest of them with r²SCAN+rVV10. In r²SCAN+rVV10, at that k-point, the undistorted cell's lowest empty orbital is 71% on C, 20% on H and 8% on N, counting only what lies within spheres about the atoms, which would miss much of it if it is s-like.", "No self-trapped electron was found. From the likeliest starting structure it spread too far to count as localised in both functionals, even when the forces that it exerts on the atoms were artificially increased. So the trapping energy is given as 0. A large polaron, wider than the cell, isn't ruled out.", "The remaining notes are on the crystal's structure and ground state.", "Its volume ends 6% smaller than in the measured structure from which it began. The calculation leaves out thermal and zero-point expansion."]}, "run_times": {"this_property": ["Our DFT code, r²SCAN single point, 2 runs (70 atoms): 7 s (3×3×3 k-mesh) and 21 s (80 k-points) on 16 vCPUs (AMD EPYC).", "Our DFT code, r²SCAN single point with band energies, 3 runs (70 atoms, 3×3×3 k-mesh): from 16 s (bands at 59 k-points) to 35 s (bands at 107 k-points) on 16 vCPUs (AMD EPYC), summing to 73 s.", "Our DFT code, r²SCAN DFPT Γ-point phonons, permittivity and Born charges with their ground state (70 atoms, 3×3×3 k-mesh, further k-points of its own for the field's response): 1.7 min on 16 vCPUs (AMD EPYC)."]}}